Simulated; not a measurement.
{"formula": "AgInCr4Se8", "space_group": "F-43m", "property": "surface energy and band edges", "of": {"face": "(3 1 1)", "terminations": ["Ag, with Cr at 0.47 Å and 2 Se at 1.35 Å beneath it as cut", "Se, with Se at 0.27 Å, In at 0.45 Å, 2 Cr at 0.90 Å and Se at 1.44 Å beneath it as cut"]}, "method": {"name": "r²SCAN on a slab", "program": "dft"}, "notes": ["The cut isn't flat, but goes round some atoms.", "The cut breaks 7.3 Cr–Se (2.60 Å), 3.1 Ag–Se (2.59 Å) and 1.0 In–Se (2.60 Å) bonds per nm², for the two new faces together.", "The slab's two sides differ, so its energy and stress are their means, and any pair of numbers is in the order of the terminations.", "The slab is bare and stoichiometric. A learned potential (PET-OMat) chose its cut.", "The remaining notes are on the crystal's structure and ground state.", "r²SCAN can choose the wrong magnetic order, or give one to a crystal that really has none."], "caution": "Some of these results are doubtful; see the notes after them.", "structure": {"cell": {"a": 10.78}, "sites": [["Ag", "4a", 0, 0, 0], ["In", "4c", 0.25, 0.25, 0.25], ["Cr", "16e", 0.6292, 0.6292, 0.6292], ["Se", "16e", 0.389, 0.389, 0.389], ["Se", "16e", 0.8613, 0.8613, 0.8613]], "relaxed_in": "r²SCAN", "starting_structure": "a calculated one from the Materials Project", "slab": {"atoms": 84, "thickness_A": 19.5, "surface_cell": {"a": 7.62, "b": 13.2, "gamma": 106.8}}}, "values": {"mean_surface_energy_J_per_m2": null, "ionisation_energy_eV": null, "electron_affinity_eV": null}, "ground_state": {"method": "r²SCAN", "program": "dft", "energy_above_hull_meV_per_atom": 0, "magnetic_order": "ferromagnetic"}, "notes_on_the_results": {"notes": ["As cut, the slab seems to have an electric field inside, from a polar cut or from charge that passes between its sides, and it wasn't relaxed. Another termination of this face needn't have one. Such a field tilts a slab's levels, and makes its energy depend on its thickness. So its figures are unreliable, and none is given as a value.", "The remaining notes are on the crystal's structure and ground state.", "The gap depends on the magnetic order: on the k-points of the final runs in r²SCAN, an order with opposed spins at +6.9 meV per Cr has a gap about 0.5 eV wider than the given order's.", "Without a U, the gap in r²SCAN of a compound with moments on an open d shell can be several times too narrow."], "on_the_method": {"known_error": "None applies, since it gives no value."}}, "run_times": {"this_property": ["The learned potential PET-OMat, first guess at the structure, which DFT may not use (14 atoms): 13 s on 4 vCPUs (AMD EPYC).", "The learned potential PET-OMat, screening and relaxations of candidate slabs, 4 runs (at most 96 atoms): from 92 s (1 face) to 2.2 min (7 faces) on 16 vCPUs, summing to 7.4 min.", "r²SCAN single point, 29 runs (spin-polarised): from 39 s (42 atoms, 16 k-points, cell with vacuum) to 40 min (84 atoms, 40 k-points, cell with vacuum) on 16 vCPUs, summing to 3.2 h.", "r²SCAN single point, 8 runs (spin-polarised): from 2.4 min (14 atoms, 176 k-points) to 29 min (14 atoms, 704 k-points) on 4 vCPUs, summing to 59 min.", "r²SCAN single point (56 atoms, 8 k-points, spin-polarised, cell with vacuum): 6 s on one H100 GPU.", "r²SCAN relaxation in a fixed cell (56 atoms, 6 k-points, spin-polarised, cell with vacuum, 5 steps): 7 s on one H100 GPU.", "r²SCAN relaxation in a fixed cell, 10 runs (spin-polarised, cell with vacuum): from 94 s (42 atoms, 9 k-points, 6 steps) to 11 min (70 atoms, 20 k-points, 5 steps) on 16 vCPUs, summing to 49 min.", "r²SCAN single point with band energies, 2 runs (bands at 14 k-points, spin-polarised, cell with vacuum): 15 min (70 atoms, 48 k-points) and 18 min (84 atoms, 8 k-points) on 16 vCPUs (Intel Xeon).", "r²SCAN single point with band energies, 2 runs (14 atoms, bands at 1 k-point, spin-polarised): 29 s (3×3×3 k-mesh) and 42 s (4×4×4 k-mesh) on 4 vCPUs (Intel Xeon).", "HSE06 single point with band energies, 2 runs (14 atoms, 3×3×3 k-mesh, bands at 2 k-points, spin-polarised): 40 to 45 s each on 16 vCPUs (AMD EPYC).", "PBEsol+U single point, 6 runs (14 atoms, 2×2×2 k-mesh, spin-polarised): 5 to 21 s each on 4 vCPUs, summing to 69 s.", "PBEsol+U search for the lowest filling of the orbitals (14 atoms, 2×2×2 k-mesh, spin-polarised, light settings): 5 s on 4 vCPUs (AMD EPYC 9R45).", "HSE06 single point, 4 runs (6 k-points, spin-polarised, cell with vacuum): from 8.5 min to 18 min (both of those: 42 atoms) on 16 vCPUs, summing to 57 min.", "Together these used 95 vCPU-hours and 13 s of an H100.", "These runs were for 9 cuts of its faces together."]}}